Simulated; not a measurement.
{"formula": "PtCuZn2", "space_group": "I4/mmm", "property": "electric field gradients and quadrupole couplings", "method": {"name": "r²SCAN", "program": "dft", "known_error": "These runs use's own PAW data, which differ from the ground state's."}, "notes": ["The gradients are for atoms at rest. Vzz is the tensor's principal value of largest size. A coupling is the size of eQVzz/h, for the isotope's tabulated quadrupole moment Q (Stone, IAEA, INDC(NDS)-0833, 2021).", "Spin–orbit coupling is left out, which can move the gradients at and beside Pt. In our tests it moved some heavy elements' by next to nothing, and Bi's in Bi₂Se₃ by over half.", "We haven't compared a gradient at Pt with measurement, so the known error doesn't cover it."], "caution": "Some of these results are doubtful; see the notes after them.", "values": {"sites": {"Pt": {"Vzz_1e21_V_per_m2": 1.82, "asymmetry": 0.0, "Vzz_axis": "along c"}, "Cu": {"Vzz_1e21_V_per_m2": 3.65, "asymmetry": 0.0, "isotope": "63Cu", "quadrupole_coupling_size_MHz": 19.4, "highest_NQR_line_MHz": 9.7}, "Zn": {"Vzz_1e21_V_per_m2": -2.47, "asymmetry": 0.0, "isotope": "67Zn", "quadrupole_coupling_size_MHz": 7.3, "highest_NQR_line_MHz": 2.19}}}, "structure": {"cell": {"a": 3.816, "c": 7.358}, "sites": [["Pt", "2a", 0, 0, 0], ["Cu", "2b", 0, 0, 0.5], ["Zn", "4d", 0, 0.5, 0.25]], "relaxed_in": "r²SCAN", "starting_structure": "a calculated one from the Alexandria database"}, "ground_state": {"method": "r²SCAN", "program": "dft", "energy_above_hull_meV_per_atom": 0, "magnetic_order": "none"}, "notes_on_the_results": {"notes": ["At Pt, a coarser mesh of k-points changes the gradient by 6%.", "By Löwdin's projections in the DFT code, Pt's d orbitals hold 9.36 electrons, and dxy + dx²−y² − (dxz + dyz)/2 − dz² is +0.01, with z along the axis of Vzz. These counts move charge from anions to cations, so they compare only between sites with like neighbours, and to about 0.03 electron. A positive imbalance makes Vzz more positive, but uneven p orbitals, which aren't counted, often outweigh it.", "The gradient at Pt is what is left of large parts that cancel.", "At Cu and Zn, a coarser mesh of k-points may change the gradient by up to a quarter, or by 0.04 × 10²¹ V/m² where it is small."]}, "run_times": {"this_property": ["r²SCAN single point with electric field gradients (4 atoms, 21,296 k-points): 2.0 min on 4 vCPUs (Intel Xeon).", "r²SCAN single point with electric field gradients on a coarser k-mesh as a check (4 atoms, 7,776 k-points): 36 s on 4 vCPUs (Intel Xeon).", "r²SCAN single point (4 atoms, 3,888 k-points): 32 s on 4 vCPUs (Intel Xeon).", "Together these used 13 vCPU-minutes."]}}